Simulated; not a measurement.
{"formula": "KLa2CuS4", "space_group": "Cmcm", "property": "electric field gradients and quadrupole couplings", "method": {"name": "r²SCAN+rVV10", "program": "dft", "known_error": "In our tests on 74 crystals, 83 quadrupole couplings of various elements lay typically 10% from the measured ones, and within 25% four times in five, though small ones can be far off."}, "notes": ["The gradients are for atoms at rest. Vzz is the tensor's principal value of largest size. A coupling is the size of eQVzz/h, for the isotope's tabulated quadrupole moment Q (Stone, IAEA, INDC(NDS)-0833, 2021). A site's number counts its element's sites in the structure's order.", "The remaining notes are on the crystal's structure and ground state.", "r²SCAN+rVV10 puts Cu's and Ag's filled d levels too high, so such a compound's gap is typically 0.6 to 1.1 eV too narrow, and can close."], "structure": {"cell": {"a": 4.128, "b": 14.053, "c": 14.072}, "sites": [["K", "4c", 0, 0.1056, 0.25], ["La", "8f", 0, 0.3653, 0.0615], ["Cu", "4c", 0, 0.8361, 0.25], ["S", "4a", 0, 0, 0], ["S", "4c", 0, 0.4283, 0.25], ["S", "8f", 0, 0.2632, 0.6177]], "relaxed_in": "r²SCAN+rVV10", "starting_structure": "a calculated one from the Alexandria database"}, "values": {"sites": {"K": {"Vzz_1e21_V_per_m2": 0.61, "asymmetry": 0.62, "isotope": "39K", "quadrupole_coupling_size_MHz": 0.888, "highest_NQR_line_MHz": 0.472}, "La": {"Vzz_1e21_V_per_m2": 1.52, "asymmetry": 0.14, "isotope": "139La", "quadrupole_coupling_size_MHz": 7.57, "highest_NQR_line_MHz": 1.62}, "Cu": {"Vzz_1e21_V_per_m2": -1.31, "asymmetry": 0.62, "Vzz_axis": "along a", "isotope": "63Cu", "quadrupole_coupling_size_MHz": 6.96, "highest_NQR_line_MHz": 3.7}, "S1": {"Vzz_1e21_V_per_m2": -0.58, "asymmetry": 0.34, "isotope": "33S", "quadrupole_coupling_size_MHz": 0.97, "highest_NQR_line_MHz": 0.494}, "S2": {"Vzz_1e21_V_per_m2": 6.63, "asymmetry": 0.74, "isotope": "33S", "quadrupole_coupling_size_MHz": 11.1, "highest_NQR_line_MHz": 6.05}, "S3": {"Vzz_1e21_V_per_m2": 3.8, "asymmetry": 0.36, "isotope": "33S", "quadrupole_coupling_size_MHz": 6.37, "highest_NQR_line_MHz": 3.26}}}, "ground_state": {"method": "r²SCAN+rVV10", "program": "dft", "energy_above_hull_meV_per_atom": 12, "magnetic_order": "none"}, "notes_on_the_results": {"notes": ["By Löwdin's projections, Cu's d orbitals hold 9.77 electrons, and dxy + dx²−y² − (dxz + dyz)/2 − dz² is −0.03, with z along the axis of Vzz. These counts move charge from anions to cations, so they compare only between sites with like neighbours, and to about 0.03 electron. A positive imbalance makes Vzz more positive, but uneven p orbitals, which aren't counted, often outweigh it."]}, "run_times": {"this_property": ["r²SCAN+rVV10 single point with electric field gradients (16 atoms, 96 k-points): 21 s on 16 vCPUs (Intel Xeon).", "r²SCAN+rVV10 single point (16 atoms, 96 k-points): 20 s on 16 vCPUs (Intel Xeon).", "Together these used 11 vCPU-minutes."]}}